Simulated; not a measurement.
{"material": "amorphous Hf₈₀Si₁₂Y₈ oxynitride with 34% N", "family": "amorphous high-κ oxides", "design": {"base": "Hf", "second": "Si", "second_percent": 12, "third": "Y", "third_percent": 8, "fourth": null, "fourth_percent": 0, "nitrogen": 34}, "nominal_atomic_percent": {"Hf": 29.9, "N": 21.29, "O": 41.33, "Si": 4.49, "Y": 2.99}, "method": "One cell of this glass, which learned potentials quenched from the melt and DFT then relaxed. One cell's values scatter about the glass's. Springs kept the hot anions from pairing. So fast a quench leaves more disorder than a real glass has, and the composition may really crystallise or unmix. VASP then calculated the cells in r²SCAN+rVV10 at one k-point, without spin. A cell counts as relaxed if no force is over 0.15 eV/Å. A learned potential proposes how the ions follow a strain or a field, and directions in which it slides are pinned. That can leave one cell's modulus a fifth too high. The moduli are Voigt's averages, an upper bound. Neighbours are counted within 1.32 times the cation's usual distance to its three nearest anions, and their means are over the cations. The mean bond length averages each kind of bond's median. The formation energy is from the elements' crystals and molecules, whose runs had their own cutoff and k-meshes, with no correction. The electrons' responses are plain r²SCAN's. The spectrum is of independent electrons on a finer mesh, with the empty bands raised by HSE06's shift. Tauc's line is fitted where α is 30,000 to 200,000 per cm, and no gap is given where it ends well below the cells' lowest transitions. The index is at 633 nm, from ε∞ in a finite field, with that spectrum's dispersion.", "check_against_measurements": {"summary": "Against measurements on dense films and bulk glasses of oxides and oxynitrides, this method's mean error, and its root-mean-square error in a change, were: density 1% low and 5% (45 cases); Young's modulus 18% low and 21% (29 cases); index 1% high and 3% (34 cases); dielectric constant κ 3% low and 37% (76 cases); Tauc gap 13% low and 23% (31 cases, and 1 with no value). Over amorphous materials of all sorts, they were 1% high and 2% for 50 bond lengths, and 1% high and 13% for 53 coordination numbers. No formation energy or thermal conductivity was compared.", "properties": {"density": {"bar": "met", "least_change_taken_as_resolved": "12%"}, "Young's modulus": {"bar": "missed, with an error in a change of 21% (23% among films), against a bar of 11% and 64% for predicting no change", "least_change_taken_as_resolved": "26%"}, "refractive index": {"bar": "missed, with an error in a change of 4.1% among films, against a bar of 3.5% and 19% for predicting no change", "least_change_taken_as_resolved": "7%"}, "dielectric constant κ": {"bar": "missed, with an error in a change of 37% (45% among films), against a bar of 15% and 90% for predicting no change", "least_change_taken_as_resolved": "57%"}, "Tauc gap": {"bar": "missed, with an error in a change of 23%, against a bar of 9% and 39% for predicting no change", "least_change_taken_as_resolved": "26%"}, "mean bond length": {"bar": "missed, with an error in a change of 2.7% among films, against a bar of 2% and 22% for predicting no change", "least_change_taken_as_resolved": "4%"}, "mean coordination number": {"bar": "missed, with an error in a change of 13% (15% among films), against a bar of 10% and 69% for predicting no change", "least_change_taken_as_resolved": "17%"}}}, "atoms_in_the_cell": {"Hf": 29, "N": 21, "O": 41, "Si": 5, "Y": 3}, "density_g_per_cm3": 8.656, "youngs_modulus_gpa": 141.508, "mean_coordination": 5.784, "mean_bond_length_angstrom": 2.124, "formation_energy_ev_per_atom": -2.906, "static_dielectric_constant": 18.861, "refractive_index": 2.26, "tauc_gap_ev": 3.524, "bulk_modulus_gpa": 139.975, "shear_modulus_gpa": 53.138, "electronic_dielectric_constant": 4.864, "hse06_gap_between_levels_at_gamma_ev": 3.3, "failures": [], "structure_from_the_learned_potential": {"cubic_cell_side_angstrom": 10.806, "positions_angstrom": {"Hf": [[2.973, 4.215, 0.328], [10.08, 9.806, 2.091], [2.318, 6.285, 5.779], [5.766, 2.421, 8.904], [4.606, 0.148, 5.723], [1.06, 3.165, 8.026], [1.082, 3.842, 4.154], [9.76, 4.686, 1.375], [1.687, 6.62, 2.234], [6.959, 10.276, 3.822], [9.524, 1.638, 3.857], [0.349, 10.45, 8.789], [3.803, 3.299, 6.219], [4.76, 4.757, 3.59], [4.188, 7.279, 0.485], [7.713, 6.318, 5.404], [0.555, 1.42, 0.708], [7.443, 7.165, 2.143], [7.215, 2.727, 5.848], [2.576, 8.769, 7.296], [9.663, 9.792, 5.946], [4.718, 7.92, 3.963], [5.791, 10.196, 0.815], [2.09, 9.463, 3.458], [5.813, 8.645, 7.522], [8.68, 9.129, 9.85], [5.143, 5.603, 8.117], [3.463, 10.791, 9.983], [8.834, 3.71, 9.281]], "N": [[6.149, 6.396, 3.892], [0.567, 1.953, 4.874], [9.082, 10.272, 7.985], [7.724, 2.269, 8.037], [3.273, 8.177, 2.344], [5.9, 9.297, 5.42], [3.989, 0.182, 1.091], [2.836, 0.302, 4.654], [9.485, 1.132, 1.724], [6.808, 0.848, 2.0], [9.064, 10.188, 3.86], [9.407, 7.733, 5.734], [0.403, 8.239, 3.327], [5.598, 1.072, 4.229], [3.033, 8.286, 5.321], [5.338, 3.21, 2.41], [6.12, 8.919, 2.543], [8.738, 1.06, 5.876], [1.127, 10.787, 2.196], [0.873, 10.26, 6.546], [7.779, 2.647, 3.871]], "O": [[6.709, 4.458, 9.07], [4.001, 5.414, 6.365], [2.072, 9.437, 9.172], [3.12, 3.372, 4.202], [2.246, 6.525, 0.256], [9.162, 5.426, 10.206], [6.529, 6.773, 6.981], [5.278, 1.773, 6.855], [0.547, 5.931, 4.57], [10.356, 1.687, 8.212], [8.957, 6.559, 3.554], [4.248, 7.529, 7.946], [7.0, 8.545, 9.064], [2.19, 2.518, 1.158], [7.623, 2.634, 0.044], [6.182, 6.855, 0.671], [2.395, 1.77, 6.88], [1.565, 7.028, 7.497], [3.181, 6.084, 3.898], [8.722, 8.49, 1.107], [10.232, 3.532, 3.043], [10.398, 10.448, 10.655], [5.319, 0.624, 9.575], [5.534, 3.776, 5.251], [8.084, 4.533, 6.009], [10.329, 4.383, 8.087], [4.358, 3.708, 8.093], [7.709, 10.788, 10.65], [1.816, 4.271, 9.469], [1.634, 4.635, 2.256], [1.736, 4.207, 6.301], [10.27, 3.154, 0.006], [1.64, 1.144, 9.657], [10.729, 6.374, 1.214], [4.209, 5.387, 1.618], [7.882, 5.153, 1.746], [4.556, 8.986, 10.357], [4.389, 5.726, 9.927], [4.208, 10.054, 7.57], [10.375, 8.3, 9.188], [4.557, 3.122, 10.533]], "Si": [[10.246, 7.219, 4.333], [6.394, 2.121, 3.088], [8.874, 1.124, 7.568], [1.573, 0.859, 5.698], [8.027, 1.248, 0.867]], "Y": [[0.364, 6.313, 9.515], [3.501, 1.588, 2.695], [6.135, 4.539, 0.534]]}}, "structure_relaxed_by_dft": {"cubic_cell_side_angstrom": 10.782, "positions_angstrom": {"Hf": [[2.964, 4.221, 0.326], [10.064, 9.78, 2.051], [2.291, 6.267, 5.764], [5.748, 2.417, 8.896], [4.59, 0.159, 5.732], [1.06, 3.143, 8.015], [1.081, 3.832, 4.142], [9.726, 4.667, 1.37], [1.688, 6.599, 2.24], [6.959, 10.276, 3.827], [9.509, 1.637, 3.838], [0.35, 10.426, 8.76], [3.793, 3.297, 6.204], [4.732, 4.752, 3.583], [4.17, 7.262, 0.477], [7.7, 6.283, 5.405], [0.547, 1.437, 0.683], [7.42, 7.15, 2.14], [7.168, 2.691, 5.831], [2.6, 8.725, 7.314], [9.65, 9.757, 5.93], [4.727, 7.913, 3.968], [5.795, 10.171, 0.786], [2.086, 9.453, 3.428], [5.818, 8.637, 7.535], [8.678, 9.094, 9.836], [5.131, 5.589, 8.094], [3.454, 0.001, 9.971], [8.801, 3.716, 9.238]], "N": [[6.137, 6.383, 3.887], [0.573, 1.943, 4.858], [9.057, 10.241, 7.967], [7.701, 2.256, 8.016], [3.273, 8.151, 2.327], [5.907, 9.292, 5.421], [3.988, 0.174, 1.1], [2.835, 0.295, 4.639], [9.468, 1.133, 1.715], [6.786, 0.85, 1.988], [9.057, 10.167, 3.838], [9.387, 7.711, 5.734], [0.407, 8.221, 3.315], [5.568, 1.085, 4.224], [3.026, 8.274, 5.324], [5.314, 3.216, 2.391], [6.118, 8.907, 2.555], [8.707, 1.032, 5.849], [1.124, 10.775, 2.179], [0.875, 10.226, 6.529], [7.76, 2.634, 3.856]], "O": [[6.693, 4.449, 9.035], [3.992, 5.41, 6.333], [2.07, 9.431, 9.161], [3.116, 3.363, 4.195], [2.238, 6.49, 0.253], [9.128, 5.427, 10.183], [6.53, 6.773, 6.974], [5.274, 1.774, 6.851], [0.531, 5.915, 4.549], [10.327, 1.68, 8.177], [8.918, 6.561, 3.551], [4.252, 7.509, 7.944], [6.969, 8.521, 9.102], [2.184, 2.509, 1.138], [7.605, 2.641, 0.035], [6.164, 6.843, 0.663], [2.405, 1.749, 6.869], [1.582, 6.994, 7.503], [3.152, 6.072, 3.887], [8.695, 8.465, 1.098], [10.209, 3.525, 3.038], [10.371, 10.429, 10.631], [5.331, 0.613, 9.581], [5.519, 3.774, 5.237], [8.054, 4.498, 6.019], [10.318, 4.38, 8.065], [4.343, 3.703, 8.075], [7.714, 10.769, 10.615], [1.814, 4.263, 9.445], [1.634, 4.606, 2.245], [1.731, 4.187, 6.288], [10.249, 3.154, 10.766], [1.628, 1.16, 9.613], [10.694, 6.354, 1.239], [4.189, 5.386, 1.62], [7.852, 5.137, 1.749], [4.522, 8.976, 10.334], [4.372, 5.697, 9.901], [4.218, 10.038, 7.576], [10.378, 8.286, 9.168], [4.541, 3.11, 10.502]], "Si": [[10.217, 7.209, 4.324], [6.367, 2.126, 3.072], [8.843, 1.112, 7.544], [1.574, 0.847, 5.687], [8.009, 1.252, 0.863]], "Y": [[0.374, 6.284, 9.486], [3.476, 1.582, 2.679], [6.116, 4.539, 0.526]]}}, "run_times": ["melt and quench on the learned potential PET-MAD-S 1.6 (with VASP's single points, to correct its pressure), 6 runs (99 atoms): 4,482 to 7,020 s each on 4 vCPUs (AMD EPYC, Intel Xeon).", "r²SCAN+rVV10 relaxation in VASP, 6 runs (99 atoms): 401 to 984 s each on 16 vCPUs (AMD EPYC, Intel Xeon).", "r²SCAN response to a field in VASP, 4 runs (99 atoms): 1,060 to 2,774 s each on 16 vCPUs (AMD EPYC, Intel Xeon).", "r²SCAN+rVV10 force constants in VASP, 4 runs (99 atoms): 533 to 1,058 s each on 16 vCPUs (AMD EPYC, Intel Xeon).", "r²SCAN+rVV10 elastic constants in VASP, 6 runs (99 atoms): 1,027 to 1,547 s each on 16 vCPUs (AMD EPYC, Intel Xeon).", "HSE06 levels in VASP, 4 runs (99 atoms): 301 to 418 s each on 16 vCPUs (AMD EPYC).", "r²SCAN optical spectrum in VASP, 4 runs (99 atoms): 500 to 903 s each on 16 vCPUs (AMD EPYC, Intel Xeon)."]}